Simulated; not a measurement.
{"formula": "CoPtSi4", "space_group": "R-3m", "property": "relaxed structure and formation energy", "method": {"name": "r²SCAN", "program": "dft", "known_error": "On alloys and other crystals with few anions or none in our tests, it missed measured formation enthalpies by 0.05 eV per atom and volumes by 1.5% on average. Its competing phases and elements may have used one too. Put on one zero, their energies agreed within 0.13 meV per atom in nine of ten, but about one magnetic run in fifty ended in another state."}, "notes": ["A learned potential took the relaxation's first steps, and DFT finished it. No distortion of lower symmetry was looked for, except any that an order of spins or orbitals brings, so the crystal may be unstable against one.", "The values with spin–orbit coupling rest on a further run, with no atom moved. All the others leave it out.", "The hull is built from a list of measured and predicted phases of these elements, in the same method. Most of those were relaxed by a learned potential and then loosely by DFT, which in a few left the potential's cell as it was.", "In our tests the cohesive energies of 22 transition metals missed by 0.4 eV per atom on average, and a compound carries its elements' errors in proportion.", "The states at the Fermi level are averaged over about 0.1 eV.", "A label such as Si1 counts that element's sites, in the structure's order.", "The formation energy is relative to ferromagnetic fcc Co (lower in r²SCAN than its usual form), fcc Pt and diamond Si.", "r²SCAN puts the magnetic metals Cr, Fe and Co too low in energy beside many of their compounds, so one that has been made can seem unstable, most of all where that element is among its competing phases. In our tests, the formation energies of CoSb, Co₂P, Zr₂Co, HfCo₂, FeGe, FeSi and Cr₃Si lay about 0.1 to 0.2 eV per atom above measured ones, but those of Pt's alloys with Cr or Fe (CrPt₃, FePt, FePt₃ and Fe₃Pt) lay about as far below."], "values": {"formation_energy_eV_per_atom": -0.434, "energy_above_hull_meV_per_atom": 0, "cohesive_energy_eV_per_atom": 5.28, "band_gap_eV": 0.0, "states_at_fermi_level_per_eV_per_atom": 0.17, "unenhanced_sommerfeld_coefficient_mJ_per_K2_per_mol_of_atoms": 0.4, "density_g_per_cm3": 7.18, "volume_Å3_per_atom": 14.12, "magnetic_order": "none", "formation_energy_with_spin_orbit_eV_per_atom": -0.434, "band_gap_with_spin_orbit_eV": 0.0, "states_at_fermi_level_with_spin_orbit_per_eV_per_atom": 0.17, "dimensions_of_bonding": 3, "is_polar": false, "nearest_neighbours_Å": {"Co–Si": 2.26, "Pt–Si": 2.45}, "neighbours": {"Co": "8 Si (2 at 2.26 and 6 at 2.34 Å) [cube]", "Pt": "8 Si (6 at 2.45 and 2 at 2.56 Å) [cube]", "Si1": "1 Co at 2.26 Å, 3 Pt at 2.45 Å and 3 Si at 2.71 Å", "Si2": "3 Co at 2.34 Å, 1 Pt at 2.56 Å and 6 Si (3 at 2.65 and 3 at 2.71 Å)"}, "shortest_distances_of_other_pairs_Å": {"Co–Co": 3.86, "Pt–Pt": 3.86, "Co–Pt": 3.97}, "lowest_mixture_of_other_formulas": [{"formula": "CoSi2", "space_group": "Fm-3m", "share_of_atoms": 0.5, "formation_energy_eV_per_atom": -0.401, "structure_is_from": "the Materials Project"}, {"formula": "PtSi", "space_group": "Pnma", "share_of_atoms": 0.333, "formation_energy_eV_per_atom": -0.69, "structure_is_from": "the Materials Project"}, {"formula": "Si", "share_of_atoms": 0.167}], "energy_above_that_mixture_meV_per_atom": -3}, "structure": {"cell": {"a": 3.861, "c": 19.682}, "sites": [["Co", "3a", 0, 0, 0], ["Pt", "3b", 0, 0, 0.5], ["Si", "6c", 0, 0, 0.1146], ["Si", "6c", 0, 0, 0.3699]], "relaxed_in": "r²SCAN", "before_relaxation": {"source": "a guess, made by putting other elements into another crystal's structure, and relaxing or resizing it with learned potentials", "space_group": "R-3m", "cell": {"a": 3.833, "c": 19.84}, "sites": [["Co", "3a", 0, 0, 0], ["Pt", "3b", 0, 0, 0.5], ["Si", "6c", 0, 0, 0.1134], ["Si", "6c", 0, 0, 0.3709]]}}, "notes_on_the_results": {"notes": ["Another structure of this formula, one built by analogy with a form of CoPtSn₄, in space group P4/mmm, lies 2 meV per atom below the crystal, which counts as a tie, and has nearly the same volume.", "The relaxed crystal is itself among the listed phases, one built by analogy with a form of CoNiSi₄.", "No lower state came from starting with parallel spins."]}, "run_times": {"relaxation_and_ground_state": ["The learned potential PET-OMat, first guess at the structure, which DFT may not use (6 atoms): 7 s on 4 vCPUs (Intel Xeon).", "r²SCAN single point, 5 runs (6 atoms): from 6 s (400 k-points, light settings) to 9 s (1,323 k-points) on 4 vCPUs (AMD EPYC), summing to 39 s.", "r²SCAN relaxation (6 atoms, 500 k-points, 6 steps): 11 s on 4 vCPUs (AMD EPYC).", "r²SCAN single point with band energies (6 atoms, 500 k-points, bands at 300 k-points): 14 s on 4 vCPUs (AMD EPYC).", "r²SCAN single point with density of states (6 atoms, 256 k-points, 2,048-point k-mesh for the density of states): 10 s on 4 vCPUs (AMD EPYC).", "r²SCAN+SOC single point with density of states (6 atoms, 256 k-points, 2,048-point k-mesh for the density of states): 9 s on 16 vCPUs (AMD EPYC).", "Together these used 7.8 vCPU-minutes."]}}